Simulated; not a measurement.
{"formula": "ScNi2B2", "space_group": "I4/mmm", "property": "plasma frequency and Fermi velocity", "method": {"name": "r²SCAN", "program": "The DFT code and BoltzTraP2 26.3.1", "known_error": "In our tests on 28 metals, its plasma frequencies missed the measured ones by 13% in the median and were mostly too high, most of all in the magnets Fe and FeSn, at 1.7 and 2.6 times the measured."}, "notes": ["BoltzTraP2 interpolated the bands from 338 irreducible k-points. The sums over the Fermi surface are at 300 K, without spin–orbit coupling. The plasma frequency is Drude's, unscreened. All electrons are taken to have one mean free path λ, which isn't calculated. Correlations that make electrons heavier are left out.", "These are the figures of the magnetic order that is given, and can change much with that order."], "caution": "The crystal's structure or ground state is in some doubt; see the notes after the results.", "structure": {"cell": {"a": 3.43, "c": 8.587}, "sites": [["Sc", "2a", 0, 0, 0], ["Ni", "4d", 0, 0.5, 0.25], ["B", "4e", 0, 0, 0.3945]], "relaxed_in": "r²SCAN", "starting_structure": "a calculated one from the Alexandria database"}, "values": {"plasma_frequency_eV": 4.33, "rms_fermi_velocity_1e5_m_per_s": 3.5, "resistivity_times_mean_free_path_1e-16_ohm_m2": 10.5, "lowest_plasma_frequency_eV": 3.87, "highest_plasma_frequency_eV": 5.12, "resistivity_times_mean_free_path_along_best_axis_1e-16_ohm_m2": 8.69, "resistivity_times_mean_free_path_along_worst_axis_1e-16_ohm_m2": 11.8, "spin_polarisation_of_current_percent": -15}, "ground_state": {"method": "r²SCAN", "program": "dft", "energy_above_hull_meV_per_atom": 17, "magnetic_order": "ferromagnetic", "kind_of_order_is_decided_in_this_method": false}, "notes_on_the_results": {"notes": ["The plasma frequency is 3.87 eV in the ab plane and 5.12 along c, with a root mean square of 4.33.", "The resistivity times λ is 11.8 × 10⁻¹⁶ Ω m² in the ab plane and 8.69 along c, with a harmonic mean of 10.5.", "The mean plasma frequency is 2.82 eV for the majority spin and 3.28 eV for the minority spin, which add in squares. In these sums the two spins have 0.34 and 0.25 states per eV and atom, with root-mean-square velocities of 3.02 and 4.06 × 10⁵ m/s. With one relaxation time, the current's spin polarisation is 15%, in favour of the minority spin.", "The remaining notes are on the crystal's structure and ground state.", "The magnetic order is undecided, since the lowest states are too close to rank with confidence. DFT often gives a metal weak moments that the real one lacks, so this one's may not be real."]}, "run_times": {"this_property": ["r²SCAN single point with band energies (5 atoms, 1,600 k-points, bands at 153 k-points, spin-polarised): 19 s on 4 vCPUs (AMD EPYC).", "r²SCAN single point with band energies, 2 runs (5 atoms, 1,600 k-points, spin-polarised): 11 s (bands at 320 k-points) and 25 s (bands at 338 k-points) on 16 vCPUs.", "BoltzTraP2, band interpolation and Boltzmann transport, 2 runs (5 atoms, 11 bands): 12 s (153 irreducible k-points) and 15 s (338 irreducible k-points) on 4 vCPUs (AMD EPYC).", "Together these used 13 vCPU-minutes."]}}